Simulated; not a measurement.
{"formula": "CeTiAsO2", "space_group": "Cmcm", "property": "orbital make-up of the electronic states", "method": {"name": "r²SCAN, with Löwdin's projections of the states", "program": "our DFT code", "known_error": "In our tests on 61 crystals, our DFT code and VASP agreed within 0.05 eV on a centre and 1 point on a share nine times in ten, but another choice of orbitals often changes a share by 10 to 60% of itself, and typically moves a centre by 0.1 eV, or by 0.3 for an early metal's d and 0.7 for a metal's p."}, "notes": ["Our DFT code projects the states on free atoms' orbitals, made orthogonal by Löwdin's method, and our own script averages over energy, so counts and shares are approximate.", "A shell's centre is the mean energy of the middle 80% of its filled states, over all its element's atoms, and its marks are the means around their 10% and 90% points. Its count includes its share of the bonds, so a formally empty shell has one too.", "What a shell has below the lowest energy that is counted, as in the 2s bands of N, O and F, is left out, so its count can be short.", "Energies are from the Fermi level, and states are counted down to −12 eV, or −17 for As 4s. A shell may have gaps between its marks, so its centre is a mean and needn't be a level. Weight in a distant band can pull a mark far out, and the centre too.", "Densities of states are of both spins, and are converged to about 5%, except beside narrow peaks and in dips. Those at the Fermi level are averaged over about 0.1 eV, so beside a steep edge they take in its tail.", "The rest of the states lies in shells that aren't named, such as most elements' outer s, or in no orbital, as between the atoms. Most metals' empty p shells aren't projected on, so their neighbours' counts and shares take in part of that weight.", "The d shell of Ce is wide enough to take in part of the neighbours' states, so its weight in the filled states and at the Fermi level can be too high.", "These states are calculated without spin–orbit coupling, which would split Ce 4f.", "The remaining notes are on the crystal's structure and ground state.", "r²SCAN leaves the 4f electron of trivalent Ce at the Fermi level, which can make an insulator a metal. A partly filled 4f shell has several states in r²SCAN, and a calculation can end in one that is up to 0.1 eV per atom above the lowest.", "Without a U, r²SCAN can turn an insulating oxide or halide with moments into a metal.", "r²SCAN can give a metal moments that are too large, or that the real one lacks, and can choose the wrong order."], "caution": "The crystal's structure or ground state is in some doubt; see the notes after the results.", "values": {"filled_shells": {"Ce 5d": {"electrons_per_atom": 1.4, "centre_eV": -4.83, "lower_mark_eV": -7.9, "upper_mark_eV": -2.1}, "Ce 4f": {"electrons_per_atom": 1.1, "centre_eV": -0.78, "lower_mark_eV": -4.3, "upper_mark_eV": 0.0}, "Ti 3d": {"electrons_per_atom": 2.5, "centre_eV": -3.77, "lower_mark_eV": -6.6, "upper_mark_eV": -1.4}, "As 4s": {"electrons_per_atom": 1.6, "centre_eV": -11.22, "lower_mark_eV": -11.7, "upper_mark_eV": -9.6}, "As 4p": {"electrons_per_atom": 3.8, "centre_eV": -3.0, "lower_mark_eV": -5.2, "upper_mark_eV": -1.6}, "O 2p": {"electrons_per_atom": 4.8, "centre_eV": -4.66, "lower_mark_eV": -6.0, "upper_mark_eV": -3.0}}, "states_at_the_fermi_level_per_eV_per_atom": null, "mean_states_per_eV_per_atom_in_ranges_from_the_fermi_level": {"−1.5 to 0 eV": 0.18, "−0.3 to 0 eV": 0.65, "0 to 0.3 eV": 0.26, "0 to 1.5 eV": 1.35}, "shares_at_the_fermi_level_percent": {"Ce 4f": 83, "Ti 3d": 10, "As 4p": 4, "O 2p": 2, "Ce 5d": 1, "the rest": 1}, "states_at_the_fermi_level_per_eV_per_atom_of_its_element": null}, "structure": {"cell": {"a": 3.741, "b": 11.49, "c": 7.097}, "sites": [["Ce", "4c", 0, 0.2723, 0.25], ["Ti", "4a", 0, 0, 0], ["As", "4c", 0, 0.5447, 0.25], ["O", "8f", 0, 0.1626, 0.5537]], "relaxed_in": "r²SCAN", "starting_structure": "a calculated one from the Alexandria database"}, "ground_state": {"method": "r²SCAN", "program": "our DFT code", "energy_above_hull_meV_per_atom": 0, "magnetic_order": "ferromagnetic", "kind_of_order_is_decided_in_this_method": false}, "notes_on_the_results": {"notes": ["No value is given for the states at the Fermi level, since the states vary too steeply with energy there for an average to describe them.", "Within 1.5 eV of the Fermi level the density of states, per eV and atom and averaged over about 0.1 eV, is highest (3.25) at the upper end of that range. Within 1.5 eV of the Fermi level it is lowest (0.006) at −0.55 eV.", "The remaining notes are on the crystal's structure and ground state.", "The magnetic order is undecided, since the lowest states are too close to rank with confidence."]}, "run_times": {"this_property": ["Our DFT code, r²SCAN single point with density of states, with its SCF unconverged (20 atoms, 180 k-points, 1,320-point k-mesh for the density of states, spin-polarised): 5.2 min on 16 vCPUs (AMD EPYC).", "Our DFT code, r²SCAN single point with density of states (20 atoms, 180 k-points, 1,320-point k-mesh for the density of states, spin-polarised): 16 min on 32 vCPUs (Intel Xeon).", "Together these used 10 vCPU-hours."]}}